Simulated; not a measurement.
{"formula": "YSiTe3", "space_group": "P-31m", "property": "large polarons", "method": {"name": "r²SCAN+rVV10, by Fröhlich's model and Feynman's solution of it, from the band masses, the Born charges and the vibrations at Γ, with the response to a field in r²SCAN", "program": "dft", "known_error": "In our tests on six simple semiconductors and halides, the electrons' coupling lay within 20% of the value that follows from measurements in five (listed by Devreese, arXiv:cond-mat/0004497) and was half of it in CuCl (whose measured phonon we took from memory), and holes, edges of d or f bands and compounds of Pb, Bi or Po weren't tested."}, "notes": ["Spin–orbit coupling is left out. Where an edge is made of the levels of Te, other than s levels, it can change that carrier's mass severalfold, and the other values change with the mass.", "Masses are in electron masses, at the polar phonons' energy from each band edge, and α is the Fröhlich coupling. The model leaves out short-range forces, which can trap a carrier whatever its α.", "Here k is in the reciprocal vectors of the cell that is given.", "The remaining notes are on the crystal's structure and ground state.", "Without spin–orbit coupling, a narrow gap in r²SCAN+rVV10 of a compound of Sb, Te, Hg or Tl can be too wide as well as too narrow.", "With spin–orbit coupling a gap in r²SCAN+rVV10 is usually too narrow, so it needn't be nearer the real one than the gap without."], "caution": "Some of these results are doubtful; see the notes after them.", "structure": {"cell": {"a": 7.253, "c": 7.291}, "sites": [["Y", "2c", "1/3", "2/3", 0], ["Si", "2e", 0, 0, 0.1581], ["Te", "6k", 0.3307, 0, 0.2649]], "relaxed_in": "r²SCAN+rVV10", "starting_structure": "a guess, made by putting other elements into another crystal's structure, and relaxing or resizing it with learned potentials"}, "values": {"electron_frohlich_coupling": 0.556, "electron_polaron_binding_meV": 13, "electron_polaron_mass_m_e": 0.51, "hole_frohlich_coupling": 0.726, "hole_polaron_binding_meV": 18, "hole_polaron_mass_m_e": 0.76, "mean_longitudinal_polar_phonon_meV": 24}, "ground_state": {"method": "r²SCAN+rVV10", "program": "dft", "energy_above_hull_meV_per_atom": 7, "magnetic_order": "none"}, "notes_on_the_results": {"notes": ["ε∞ is 7.91 and ε₀ is 11.1, and 1/ε∞ − 1/ε₀, as a mean over directions, is 0.0342. The longitudinal polar modes that screen most lie between 19 and 45 meV.", "Electrons, at a point near k = (0.67, −0.33, 0.07): the conductivity mass is 0.45, and α uses ⟨√m⟩² = 0.50. Summed over the polar modes, α is 0.56, and with a mean phonon of 24 meV the length √(ħ/2mω) is 17.9 Å. The polaron is bound by 13.4 meV, and its mass is 0.51. With the band's anisotropy, the coupling adds to the polaron's mass, to first order, as α = 0.67 would in a round band. By direction and band, the masses run from about 0.32 to 1.7 or more, so one mass stands for them only roughly.", "Holes, at Γ: the conductivity mass is 0.66, and α uses ⟨√m⟩² = 0.79, over 3 bands. Summed over the polar modes, α is 0.73, and with a mean phonon of 24 meV the length √(ħ/2mω) is 14.1 Å. The polaron is bound by 17.6 meV, and its mass is 0.76. By direction and band, the masses run from about 0.21 to 5.0 or more, so one mass stands for them only roughly. Another valley at M, 0.05 eV further from the gap, is left out.", "Each band within 0.12 eV of an edge is calculated out to 0.4 Å⁻¹ from it, and interpolated smoothly between the calculated directions. The conductivity mass is from the carriers' mean squared speed in those bands, by Boltzmann's weights. Their kT is set to two fifths of the phonons' energy, so that a parabolic band's current would be carried at that energy.", "For the coupling and the range of masses, a band is taken as a parabola in each direction, which understates α and the polaron's mass where it flattens further out. Where it doesn't reach the phonons' energy, the parabola is fitted where it comes nearest to that, and is rough. In the coupling, a split-off band counts by its Boltzmann factor at 300 K, or is left out if it's over 0.04 eV away and flat in some direction. A polaron's mass is the conductivity mass times the factor that Feynman's whole solution gives for the ellipsoid that best fits its band.", "With so narrow a calculated gap, ε∞ and a light band's mass can be far off, and the polarons' values with them.", "The remaining notes are on the crystal's structure and ground state.", "The crystal lies 7 meV per atom above another structure of this formula, one from our own calculations in space group P-1."]}, "run_times": {"this_property": ["r²SCAN+rVV10 finite-difference Γ-point phonons with their ground state (10 atoms, 81 k-points): 37 s on 16 vCPUs (AMD EPYC).", "r²SCAN DFPT permittivity and Born charges with their ground state (10 atoms, 81 k-points, 375-point k-mesh for the density and further k-points of its own for the field's response): 77 s on 16 vCPUs (AMD EPYC).", "r²SCAN+rVV10 single point with band energies, 2 runs (10 atoms, 4×4×4 k-mesh): 6 s (bands at 56 k-points) and 7 s (bands at 71 k-points) on 16 vCPUs (AMD EPYC).", "r²SCAN+rVV10 single point with band energies, 4 runs (10 atoms, 4×4×4 k-mesh): from 6 s (bands at 1 k-point) to 8 s (bands at 12 k-points) on 4 vCPUs (AMD EPYC), summing to 29 s.", "r²SCAN+rVV10 single point with band energies (10 atoms, 4×4×4 k-mesh, bands at 169 k-points): 45 s on 4 vCPUs (Intel Xeon).", "Together these used 39 vCPU-minutes."]}}